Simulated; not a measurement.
{"material": "amorphous Ti₅₃Ta₃₀Nb₁₁Si₆ oxide", "nominal_atomic_percent": {"Nb": 3.43, "O": 68.8, "Si": 1.87, "Ta": 9.36, "Ti": 16.54}, "how_its_cells_were_made": "The learned potential PET-MAD-S 1.6 cooled 6 melts of about 98 atoms (starting temperature 3600 to 4300 K) at 79 to 95 K/ps, with its pressure corrected to DFT's, to 45% of their starting temperature, and then to 300 K in a few ps. VASP, in r²SCAN+rVV10 without spin, then relaxed each glass's atoms and volume at 0 K. Springs kept the hot anions from pairing. So fast a quench leaves more disorder than a real glass has, and the composition may really crystallise or unmix.", "cell": "Number 6 of 6. One cell's values scatter about the glass's.", "atoms_in_the_cell": {"Nb": 4, "O": 71, "Si": 2, "Ta": 10, "Ti": 16}, "structure": {"method": "A learned potential's quench, last relaxed in r²SCAN+rVV10 by our DFT code.", "cubic_cell_side_angstrom": 10.873, "positions_angstrom": {"Nb": [[0.27, 5.45, 5.02], [3.98, 0.75, 1.77], [6.25, 9.76, 4.48], [10.21, 3.04, 9.62]], "O": [[7.79, 6.0, 3.43], [7.56, 3.95, 5.36], [3.89, 0.35, 10.83], [2.91, 6.06, 9.29], [1.08, 7.55, 10.53], [1.84, 5.7, 4.06], [3.29, 1.17, 3.8], [0.12, 2.63, 8.03], [10.34, 8.92, 7.65], [5.41, 5.83, 2.53], [3.54, 8.64, 10.38], [3.59, 4.16, 2.41], [2.57, 3.8, 8.43], [5.9, 0.24, 5.93], [5.78, 8.39, 3.25], [4.22, 9.58, 4.98], [0.27, 5.19, 9.15], [10.4, 7.33, 4.59], [10.47, 9.31, 1.14], [4.44, 4.79, 5.09], [7.6, 6.19, 0.66], [1.59, 5.33, 0.72], [3.03, 6.49, 6.86], [6.98, 3.68, 2.28], [8.0, 0.01, 7.5], [8.4, 8.39, 2.71], [6.84, 0.84, 9.63], [5.32, 7.86, 7.39], [5.03, 4.41, 8.03], [8.6, 2.27, 3.44], [6.65, 8.41, 0.59], [1.95, 8.74, 5.47], [8.66, 9.77, 10.14], [9.37, 1.9, 6.0], [2.26, 1.55, 1.68], [2.34, 1.0, 8.23], [9.35, 1.45, 10.14], [7.71, 0.75, 1.19], [5.28, 2.19, 1.68], [3.61, 3.34, 0.05], [3.96, 2.45, 6.47], [0.75, 2.91, 10.84], [3.88, 7.26, 4.59], [0.51, 6.69, 6.74], [4.76, 10.81, 8.32], [1.13, 8.92, 3.15], [9.85, 9.89, 5.39], [6.17, 3.94, 10.58], [6.69, 2.53, 7.25], [10.45, 6.59, 1.82], [7.4, 8.83, 5.59], [9.52, 7.33, 10.2], [5.71, 2.59, 4.59], [1.43, 4.32, 6.29], [2.79, 9.05, 7.88], [7.79, 0.01, 3.88], [0.01, 0.7, 3.4], [9.45, 4.53, 0.07], [10.01, 4.6, 3.82], [9.77, 4.72, 6.4], [7.76, 8.06, 8.06], [6.67, 5.73, 6.65], [1.2, 10.15, 9.88], [5.57, 0.33, 3.15], [4.44, 5.74, 0.2], [1.4, 1.78, 5.52], [3.08, 7.22, 2.15], [3.58, 9.83, 2.25], [8.53, 3.85, 8.74], [1.17, 3.35, 2.97], [6.76, 6.32, 9.24]], "Si": [[6.6, 6.92, 7.7], [8.12, 0.43, 10.51]], "Ta": [[10.26, 8.15, 2.66], [3.68, 8.18, 6.5], [6.89, 7.19, 2.24], [5.69, 3.98, 6.26], [9.41, 0.79, 4.52], [2.03, 3.52, 1.24], [1.67, 5.47, 7.82], [3.11, 10.41, 9.24], [2.94, 8.64, 3.51], [2.95, 7.06, 0.18]], "Ti": [[7.63, 4.85, 10.2], [0.25, 8.44, 6.02], [3.73, 5.62, 3.68], [8.63, 9.38, 6.96], [6.96, 1.62, 2.6], [10.73, 5.97, 10.86], [1.51, 1.74, 3.69], [5.26, 4.2, 1.43], [4.59, 1.36, 5.13], [6.32, 0.8, 7.87], [7.75, 7.89, 10.18], [4.06, 4.52, 9.54], [2.0, 2.41, 7.16], [10.72, 9.08, 10.26], [8.73, 3.43, 6.83], [8.19, 4.25, 3.65]]}}, "density": {"method": "The volume that VASP's r²SCAN+rVV10 gave after the learned potential's quench.", "known_error": "It was 4% from the measured density (root mean square) in 45 oxide glasses and dense films.", "g_per_cm3": 5.35}, "thermal_conductivity": {"method": "Calculated by the harmonic theory of Allen and Feldman, in r²SCAN+rVV10 without spin, by our plane-wave PAW DFT code. That relaxed the cell's atoms again at its volume, to 0.003 eV/Å, and found its force constants by perturbation theory, at 500 eV and Γ. They were interpolated to 4×4×4 wavevectors, with the long-ranged forces of the Born charges. A mode's diffusivity sums its couplings to the others by the heat flux, and we gave that sum's delta function a Gaussian's standard deviation of 1.2 meV, which is four spacings of the lower half of the modes. The modes have Bose–Einstein statistics, and the structure is frozen at every temperature. Anharmonicity, the long free paths of sound waves, any electrons' heat and a film's interfaces are left out.", "known_error": "It usually reads low, and it failed its check on films. For about 55 bulk oxide glasses at room temperature, it gave a median 0.8 of the measured value, and 0.65 to 1.1 for eight in ten. About a quarter of those were measured as diffusivities, which we multiplied by our own heat capacities. For 19 oxide and nitride films the median was 0.8 too, but that range was 0.5 to 1.6, and it predicted the changes between one laboratory's films no better than assuming none. In–Zn and In–Ga–Zn oxides read 0.45 to 0.75, and no oxide of Hf or Zr could be checked. Other temperatures are nearly unchecked, and the cold values can be much lower still, as Si₃N₄'s was at 100 K.", "at_300_k_w_per_m_k": 0.92, "along_x_y_and_z_at_300_k_w_per_m_k": [0.918, 0.853, 0.989], "by_temperature_w_per_m_k": {"100 K": 0.428, "150 K": 0.614, "200 K": 0.75, "250 K": 0.848, "300 K": 0.92, "400 K": 1.01, "500 K": 1.07, "600 K": 1.1}}, "dielectric_response": {"method": "Perturbation theory in r²SCAN+rVV10 by our DFT code, on a shifted 2×2×2 mesh, with the ions' part from the harmonic modes at Γ. One soft mode can dominate that part in a cell.", "known_error": "These weren't themselves checked against measurements. In 356 oxide cells both constants were a median 2% above those of a method in VASP, whose static constant erred by about 25% against measured oxides. That one was 1.6 to 1.8 times too high for five of nine films with much La or Zr, and only 0.4 to 0.6 of the four highest measured constants, those of Nb₂O₅, SrTa₂O₆, LaLuO₃ and a bismuth borate.", "electronic_dielectric_constant": 4.94, "static_dielectric_constant": 28.7, "mean_born_charges_e": {"Nb": 6.53, "O": -2.59, "Si": 4.39, "Ta": 6.76, "Ti": 5.1}}, "run_times": ["r²SCAN+rVV10 relaxation, perturbation theory with a field and Allen–Feldman sums in our DFT code (103 atoms): 518 s on 16 vCPUs (AMD EPYC)."]}